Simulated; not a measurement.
{"formula": "AgAuF6", "space_group": "P312", "property": "large polarons", "method": {"name": "r²SCAN, by Fröhlich's model and Feynman's solution of it, from the band masses, the Born charges and the vibrations at Γ", "program": "dft", "known_error": "In our tests on six simple semiconductors and halides, the electrons' coupling lay within 20% of the value that follows from measurements in five (listed by Devreese, arXiv:cond-mat/0004497) and was half of it in CuCl (whose measured phonon we took from memory), and holes, edges of d or f bands and compounds of Pb, Bi or Po weren't tested."}, "notes": ["Spin–orbit coupling is left out. Where an edge is made of the levels of Au, other than s levels, it can change that carrier's mass severalfold, and the other values change with the mass.", "Masses are in electron masses, at the polar phonons' energy from each band edge, and α is the Fröhlich coupling. The model leaves out short-range forces, which can trap a carrier whatever its α.", "Here k is in the reciprocal vectors of the cell that is given.", "The remaining notes are on the crystal's structure and ground state.", "r²SCAN puts Cu's and Ag's filled d levels too high, so such a compound's gap is typically 1 to 2 eV too narrow, and can close."], "caution": "Some of these results are doubtful; see the notes after them.", "structure": {"cell": {"a": 5.133, "c": 5.146}, "sites": [["Ag", "1a", 0, 0, 0], ["Au", "1d", "1/3", "2/3", 0.5], ["F", "6l", 0.0303, 0.3598, 0.2741]], "relaxed_in": "r²SCAN", "starting_structure": "a calculated one from the Alexandria database"}, "values": {"electron_frohlich_coupling": 1.07, "electron_polaron_binding_meV": 18, "electron_polaron_mass_m_e": 1.6, "hole_frohlich_coupling": null, "hole_polaron_binding_meV": null, "hole_polaron_mass_m_e": null, "mean_longitudinal_polar_phonon_meV": 17}, "ground_state": {"method": "r²SCAN", "program": "dft", "energy_above_hull_meV_per_atom": 0, "magnetic_order": "none"}, "notes_on_the_results": {"notes": ["ε∞ is 9.43 and ε₀ is 13.4, and 1/ε∞ − 1/ε₀, as a mean over directions, is 0.0303. The longitudinal polar modes that screen most lie between 10 and 71 meV. One mean stands for them only roughly.", "Electrons, at a point near k = (0.33, 0.33, 0.34): the conductivity mass is 1.3, and α uses ⟨√m⟩² = 1.3. Summed over the polar modes, α is 1.07, and with a mean phonon of 17 meV the length √(ħ/2mω) is 13.0 Å. The polaron is bound by 18.2 meV, and its mass is 1.6.", "Holes, at a point near k = (0.02, −0.01, 0.19): the conductivity mass is 1.3, and α uses ⟨√m⟩² = 2.0. Summed over the polar modes, α is 1.24, and with a mean phonon of 18 meV the length √(ħ/2mω) is 10.4 Å. The polaron is bound by 22.4 meV, and its mass is 1.9. With the band's anisotropy, the coupling is taken to add to the polaron's mass as α = 1.96 would in a round band. By direction and band, the masses run from about 0.50 to 6.0 or more, so one mass stands for them only roughly. None of these numbers for the holes counts as a value, since in r²SCAN another valley at a point near k = (0.33, 0.33, 0.16), or a flat stretch of the band, lies within 0.05 eV of their edge, and the model leaves that out.", "With so narrow a calculated gap, ε∞ and a light band's mass can be far off, and the polarons' values with them."]}, "run_times": {"this_property": ["r²SCAN DFPT Γ-point phonons, permittivity and Born charges with their ground state (8 atoms, 6×6×6 k-mesh, further k-points of its own for the field's response): 27 s on 16 vCPUs (AMD EPYC).", "r²SCAN single point with band energies, 9 runs (8 atoms, 6×6×6 k-mesh): from 5 s (bands at 1 k-point) to 12 s (bands at 197 k-points) on 4 vCPUs, summing to 63 s.", "Together these used 11 vCPU-minutes."]}}